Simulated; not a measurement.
{"material": "AlN with Sr on 8.33% of the cation sites and Sn on 8.33% of the cation sites, stress-free", "series": ["AlN with 4 X on cation sites and 4 Sn on cation sites, in a cell of 48 formula units, stress-free: the element X changes", "AlN with 4 Sr on cation sites and 4 X on cation sites, in a cell of 48 formula units, stress-free: the element X changes", "AlN with n Sr on cation sites and n Sn on cation sites, in a cell of 48 formula units, stress-free: the number n changes"], "method": "Plane-wave PAW DFT in our DFT code, with static nuclei, in a neutral periodic cell of 48 formula units, Al40Sr4Sn4N48. Structures were searched with the learned potential PET-MAD, which also proposed the steps, and relaxed on r²SCAN+rVV10's forces at the k-point (¼, ¼, ¼). Values in r²SCAN, PBEsol and LDA are each relaxed again in that functional, on its own lattice, and HSE06's are single points on the r²SCAN+rVV10 structures. Energies, gaps and charges are taken on four k-points that include Γ, after a search for lower electronic states, which also tries spin in the main method, and in the others if the gap is narrow. A gap is between the last filled and the first empty level there, a defect's included. The smooth cutoff is centred at 570 eV, or 510 eV in HSE06. The cell's size and c/a are free, and it keeps its hexagonal or cubic shape. The cations are in one fixed quasi-random arrangement. Coordinations are Hoppe's effective ones, with their weighted bond lengths. The layered structure is the wurtzite's own cell, relaxed with each column's mean buckling held at zero, so it needn't be a minimum. Rock salt and zinc blende have a quasi-random arrangement of their own. Two cells' levels are lined up by the mean electrostatic potential at their N atoms. There is no vibrational, surface or interface energy.", "known_errors": ["The checks against measurements give mean differences, for r²SCAN+rVV10 unless another method is named. Our marks were set beforehand. A value's is in brackets, and changes between compositions or stresses have to be within 50% of their size, with 80% going the right way.", "The lattice constant a, against AlScN and GaScN films: 0.8% off on 13 values (mark 1%); the changes are 31% off; 9 of 9 go the right way. This met our marks.", "The ratio c/a, against AlScN, AlBN, GaScN and ZnMgO films: 0.9% off on 20 values (mark 1.5%); the changes are 33% off; 12 of 12 go the right way. This met our marks.", "The HSE06 gap, against AlScN, AlBN, AlYN and ZnMgO films: 12% off on 13 values (mark 10%); the changes are 39% off; 7 of 8 go the right way. This missed our marks.", "The dopant's share past which rock salt is lower than wurtzite, against where it first appears in films: 33% off on 4 values (mark 25%). This missed our marks. It's 49% against 35 to 40% in AlScN, 37% against 58% in ZnMgO, and 19% against 30% in AlCrN.", "Other dopants weren't checked, nor the effects of vacancies or strain.", "VASP's r²SCAN+rVV10 differs by 1% on 7 energies (of 339 meV per formula unit on average).", "In undoped crystals, on 33 energies (of 350 meV per formula unit on average), the differences from the RPA are 3% for r²SCAN+rVV10, 5% for r²SCAN, 9% for PBEsol, 6% for LDA and 4% for HSE06.", "A doped cell's stress-free phases are searched twice, the second time harder. So a lower form may remain.", "Another quasi-random arrangement of the dopants changed 36 energies between phases by 5% on average, and 27 meV per formula unit at most."], "energy_over_the_wurtzite_phase_meV_per_formula_unit": {"layered hexagonal (held flat)": {"r²SCAN+rVV10": 308.3, "r²SCAN": 317.1, "PBEsol": 263.1, "LDA": 265.4, "HSE06": 304.7, "methods_agree_on_the_sign": "yes"}, "rock salt": {"r²SCAN+rVV10": 436.3, "r²SCAN": 476.0, "PBEsol": 341.9, "LDA": 337.2, "HSE06": 439.4, "methods_agree_on_the_sign": "yes"}, "zinc blende": {"r²SCAN+rVV10": 30.3, "r²SCAN": 30.8, "PBEsol": 28.8, "LDA": 28.5, "HSE06": 34.5, "methods_agree_on_the_sign": "yes"}}, "lowest_of_these": {"r²SCAN+rVV10": "wurtzite", "r²SCAN": "wurtzite", "PBEsol": "wurtzite", "LDA": "wurtzite", "HSE06": "wurtzite"}, "changes": {"from": "AlN, stress-free", "the layered hexagonal (held flat) phase's energy over the wurtzite phase's, in meV per formula unit": {"r²SCAN+rVV10": 90.9, "r²SCAN": 89.7, "PBEsol": 78.4, "LDA": 84.2, "HSE06": 88.8, "methods_agree_on_the_sign": "yes"}, "the rock salt phase's energy over the wurtzite phase's, in meV per formula unit": {"r²SCAN+rVV10": 135.4, "r²SCAN": 133.8, "PBEsol": 133.2, "LDA": 143.2, "HSE06": 149.0, "methods_agree_on_the_sign": "yes"}, "the zinc blende phase's energy over the wurtzite phase's, in meV per formula unit": {"r²SCAN+rVV10": -17.6, "r²SCAN": -17.5, "PBEsol": -15.7, "LDA": -16.6, "HSE06": -17.8, "methods_agree_on_the_sign": "yes"}, "the wurtzite phase's gap, in eV": {"r²SCAN+rVV10": -2.66, "r²SCAN": -2.67, "PBEsol": -2.38, "LDA": -2.55, "HSE06": -2.56, "methods_agree_on_the_sign": "yes"}, "the wurtzite phase's last filled and first empty levels, in eV": {"HSE06": [1.03, -1.52]}}, "phases": {"wurtzite": {"search": "PET-MAD relaxed 51 starts, of which 51 kept this phase, and r²SCAN+rVV10 refined 2.", "r²SCAN+rVV10": {"a_A": 3.205, "c_A": 5.13, "c_over_a": 1.601, "mean_u": 0.3823, "least_and_most_buckling_of_a_column_A": [0.26, 0.73], "volume_per_cation_site_A3": 22.81, "by_element": {"Al": {"coordination": 3.9, "bond_A": 1.905, "bader_charge_e": 2.49}, "Sr": {"coordination": 4.1, "bond_A": 2.361, "bader_charge_e": 1.41}, "Sn": {"coordination": 4.1, "bond_A": 2.067, "bader_charge_e": 2.04}, "N": {"coordination": 3.7, "bond_A": 1.919, "bader_charge_e": -2.36}}}, "r²SCAN": {"a_A": 3.21, "c_A": 5.139}, "PBEsol": {"a_A": 3.212, "c_A": 5.137}, "LDA": {"a_A": 3.186, "c_A": 5.096}, "gap_eV": {"r²SCAN+rVV10": 2.23, "r²SCAN": 2.23, "PBEsol": 1.73, "LDA": 1.87, "HSE06": 3.07}}, "layered hexagonal (held flat)": {"r²SCAN+rVV10": {"a_A": 3.395, "c_A": 4.367, "c_over_a": 1.286, "mean_u": 0.5, "least_and_most_buckling_of_a_column_A": [0.0, 0.0], "volume_per_cation_site_A3": 21.8, "by_element": {"Al": {"coordination": 4.2, "bond_A": 1.954, "bader_charge_e": 2.5}, "Sr": {"coordination": 4.9, "bond_A": 2.326, "bader_charge_e": 1.37}, "Sn": {"coordination": 4.8, "bond_A": 2.097, "bader_charge_e": 2.15}, "N": {"coordination": 4.0, "bond_A": 1.97, "bader_charge_e": -2.38}}}, "r²SCAN": {"a_A": 3.399, "c_A": 4.378}, "PBEsol": {"a_A": 3.408, "c_A": 4.357}, "LDA": {"a_A": 3.382, "c_A": 4.317}, "gap_eV": {"r²SCAN+rVV10": 2.15, "r²SCAN": 2.15, "PBEsol": 1.7, "LDA": 1.87, "HSE06": 2.89}, "last_filled_and_first_empty_levels'_shifts_from_the_wurtzite_phase_eV": {"HSE06": [0.5, 0.32]}}, "rock salt": {"search": "PET-MAD relaxed 51 starts, of which 51 kept this phase, and r²SCAN+rVV10 refined 2.", "r²SCAN+rVV10": {"a_A": 4.229, "volume_per_cation_site_A3": 18.91, "by_element": {"Al": {"coordination": 5.3, "bond_A": 2.036, "bader_charge_e": 2.52}, "Sn": {"coordination": 5.7, "bond_A": 2.151, "bader_charge_e": 2.2}, "Sr": {"coordination": 5.9, "bond_A": 2.363, "bader_charge_e": 1.38}, "N": {"coordination": 5.2, "bond_A": 2.054, "bader_charge_e": -2.4}}}, "r²SCAN": {"a_A": 4.245}, "PBEsol": {"a_A": 4.231}, "LDA": {"a_A": 4.195}, "gap_eV": {"r²SCAN+rVV10": 3.66, "r²SCAN": 3.63, "PBEsol": 2.96, "LDA": 3.06, "HSE06": 4.39}, "last_filled_and_first_empty_levels'_shifts_from_the_wurtzite_phase_eV": {"HSE06": [-0.09, 1.23]}}, "zinc blende": {"search": "PET-MAD relaxed 51 starts, of which 51 kept this phase, and r²SCAN+rVV10 refined 2.", "r²SCAN+rVV10": {"a_A": 4.502, "volume_per_cation_site_A3": 22.81, "by_element": {"Al": {"coordination": 3.9, "bond_A": 1.905, "bader_charge_e": 2.48}, "Sn": {"coordination": 4.0, "bond_A": 2.062, "bader_charge_e": 1.97}, "Sr": {"coordination": 4.0, "bond_A": 2.371, "bader_charge_e": 1.41}, "N": {"coordination": 3.7, "bond_A": 1.917, "bader_charge_e": -2.35}}}, "r²SCAN": {"a_A": 4.508}, "PBEsol": {"a_A": 4.51}, "LDA": {"a_A": 4.474}, "gap_eV": {"r²SCAN+rVV10": 2.03, "r²SCAN": 2.04, "PBEsol": 1.57, "LDA": 1.69, "HSE06": 2.85}, "last_filled_and_first_empty_levels'_shifts_from_the_wurtzite_phase_eV": {"HSE06": [0.05, -0.17]}}}, "r²SCAN+rVV10_structure_of_the_wurtzite_phase": {"cell_A": [[9.614, 0.0, 0.0], [0.0, 11.101, 0.0], [0.0, 0.0, 10.261]], "fractional_positions": {"Al": "0.0012 0.9979 0.9973; 0.1626 0.2470 0.9954; 0.0002 0.1622 0.2457; 0.1606 0.4062 0.2511; 0.9957 0.9985 0.4993; 0.1602 0.2530 0.4974; 0.9958 0.1657 0.7464; 0.1597 0.4073 0.7486; 0.0061 0.5015 0.9922; 0.1568 0.7534 0.0081; 0.9997 0.6699 0.2551; 0.1586 0.9239 0.2476; 0.9952 0.5024 0.5091; 0.1502 0.7574 0.4992; 0.9974 0.6688 0.7475; 0.1538 0.9185 0.7564; 0.3291 0.9940 0.9876; 0.4999 0.2554 0.0074; 0.3303 0.1720 0.2414; 0.5030 0.4061 0.2415; 0.5004 0.2472 0.4901; 0.3300 0.1562 0.7547; 0.3262 0.4919 0.0199; 0.5007 0.7470 0.0040; 0.5059 0.9268 0.2575; 0.5121 0.7552 0.5057; 0.5007 0.9140 0.7531; 0.8302 0.2569 0.9850; 0.6685 0.1606 0.2581; 0.6725 0.9961 0.5017; 0.8349 0.2459 0.5036; 0.6638 0.1643 0.7366; 0.8393 0.4204 0.7498; 0.6677 0.5028 0.0002; 0.8436 0.7488 0.9905; 0.8386 0.9225 0.2587; 0.6766 0.5014 0.5081; 0.8383 0.7524 0.5089; 0.6778 0.6728 0.7475; 0.8425 0.9142 0.7460", "Sr": "0.3312 0.0117 0.5026; 0.5100 0.3971 0.7594; 0.3291 0.6744 0.7672; 0.6687 0.0082 0.9893", "Sn": "0.3277 0.6712 0.2340; 0.3301 0.4930 0.4897; 0.8418 0.4110 0.2496; 0.6755 0.6748 0.2547", "N": "0.9960 0.0034 0.1849; 0.1583 0.2486 0.1815; 0.9975 0.1658 0.4352; 0.1409 0.4145 0.4333; 0.9982 0.0063 0.6858; 0.1621 0.2426 0.6884; 0.9949 0.1661 0.9354; 0.1676 0.4133 0.9404; 0.0123 0.5073 0.1832; 0.1472 0.7601 0.1920; 0.9930 0.6609 0.4392; 0.1347 0.9069 0.4241; 0.0022 0.4996 0.6941; 0.1334 0.7674 0.6779; 0.0066 0.6625 0.9369; 0.1616 0.9135 0.9473; 0.3329 0.0014 0.1939; 0.5076 0.2415 0.1919; 0.3271 0.2122 0.4162; 0.5218 0.4162 0.4351; 0.3251 0.9910 0.7317; 0.4899 0.2046 0.6635; 0.3346 0.1701 0.9452; 0.4958 0.4241 0.9906; 0.3284 0.4831 0.2112; 0.5076 0.7653 0.1884; 0.3330 0.6800 0.4447; 0.5272 0.9044 0.4345; 0.3080 0.4822 0.6797; 0.5312 0.7612 0.6817; 0.3266 0.6603 0.0065; 0.4737 0.8933 0.9333; 0.6738 0.0002 0.2185; 0.8318 0.2385 0.1794; 0.6721 0.1669 0.4424; 0.8358 0.4135 0.4499; 0.6740 0.9975 0.6977; 0.8335 0.2539 0.6877; 0.6586 0.2117 0.9141; 0.8376 0.4241 0.9426; 0.6653 0.4993 0.1884; 0.8479 0.7580 0.1839; 0.6742 0.6640 0.4513; 0.8355 0.9135 0.4460; 0.6971 0.5157 0.6851; 0.8382 0.7512 0.6912; 0.6689 0.6670 0.9439; 0.8657 0.9005 0.9256"}}, "run_times": ["one phase's search with PET-MAD, and its r²SCAN+rVV10 relaxations in our DFT code, 6 runs (96 atoms): 107 to 248 s each on 8 vCPUs (AMD EPYC, AMD EPYC 9755, Intel Xeon).", "one route's r²SCAN+rVV10 relaxations and elastic bands in our DFT code, with starts and steps from PET-MAD (96 atoms): 677 s on 8 vCPUs (AMD EPYC 9755).", "r²SCAN+rVV10 single points in our DFT code, with a search for lower electronic states and Bader charges (96 atoms): 452 s on 8 vCPUs (AMD EPYC 9755).", "the phases, bands and saddle relaxed again in r²SCAN, in our DFT code, with steps from PET-MAD (96 atoms): 371 s on 8 vCPUs (AMD EPYC 9755).", "r²SCAN single points in our DFT code, with a search for lower electronic states (96 atoms): 102 s on 8 vCPUs (AMD EPYC 9755).", "the phases, bands and saddle relaxed again in PBEsol, in our DFT code, with steps from PET-MAD (96 atoms): 332 s on 8 vCPUs (AMD EPYC 9755).", "PBEsol single points in our DFT code, with a search for lower electronic states (96 atoms): 84 s on 8 vCPUs (AMD EPYC 9755).", "the phases, bands and saddle relaxed again in LDA, in our DFT code, with steps from PET-MAD (96 atoms): 418 s on 8 vCPUs (AMD EPYC 9755).", "LDA single points in our DFT code, with a search for lower electronic states (96 atoms): 74 s on 8 vCPUs (AMD EPYC 9755).", "HSE06 single points in our DFT code, with a search for lower electronic states (96 atoms): 34 s on one H100."]}